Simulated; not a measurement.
{"formula": "Cd2P3I", "space_group": "C2/c", "property": "band gap under pressure", "method": {"name": "r²SCAN, from cells of slightly less and more volume with the shape and atoms relaxed, at 0 K", "program": "dft", "known_error": "In our tests of r²SCAN on nine mostly stiff crystals without moments, the gap's dE/d ln V was on average 1.0 eV from the measured one and its dE/dP 7 meV per GPa, though a soft crystal's error per GPa can be many times that."}, "notes": ["The slopes leave out spin–orbit coupling, which can change them.", "The remaining notes are on the crystal's structure and ground state.", "A measured crystal that otherwise matches it is reported with a distortion to a lower symmetry, which the calculated one lacks.", "The gap in r²SCAN is typically 20 to 30% too narrow, by our tests."], "structure": {"cell": {"a": 8.32, "b": 9.355, "c": 7.581, "beta": 99.5}, "sites": [["Cd", "8f", 0.2485, 0.1422, 0.221], ["P", "4e", 0, 0.305, 0.25], ["P", "8f", 0.1105, 0.4545, 0.461], ["I", "4e", 0, 0.8788, 0.25]], "relaxed_in": "r²SCAN", "starting_structure": "a measured one from the Crystallography Open Database"}, "values": {"gap_slope_with_pressure_meV_per_GPa": 20.6, "gap_slope_with_log_volume_eV": -1.05, "least_direct_gap_slope_with_log_volume_eV": -1.19, "hydrostatic_bulk_modulus_GPa": 51.2}, "ground_state": {"method": "r²SCAN", "program": "dft", "energy_above_hull_meV_per_atom": 4, "band_gap_eV": 1.41, "band_gap_with_spin_orbit_eV": 1.41, "magnetic_order": "none"}, "notes_on_the_results": {"notes": ["With 2% less and more volume (steps of 0.02 in ln V), and the shape and atoms relaxed, the pressure changes by +1.07 and −0.98 GPa, which is a bulk modulus of 51.2 GPa. Each 1% of volume changes a by 0.31%, b by 0.26% and c by 0.41%, and the angles too.", "The r²SCAN gap changes by +19 meV when squeezed and by −23 meV when stretched, so dE/d ln V is −1.05 eV and dE/dP is 20.6 meV per GPa.", "The least direct gap changes by +21 meV when squeezed and by −26 meV when stretched, so its dE/d ln V is −1.19 eV and its dE/dP is 23.2 meV per GPa.", "The remaining notes are on the crystal's structure and ground state.", "The crystal's relaxation began in space group Cc with 12 atoms in the primitive cell, and ended within 0.03 Å of the higher symmetry of space group C2/c."]}, "run_times": {"this_property": ["r²SCAN relaxation in a fixed cell, 7 runs (12 atoms, 147 k-points): from 10 s (2 steps) to 55 s (4 steps) on 16 vCPUs, summing to 2.6 min.", "r²SCAN single point with band energies, 2 runs (12 atoms, 32 k-points, bands at 63 k-points): 8 to 20 s each on 16 vCPUs.", "r²SCAN single point with band energies (12 atoms, 32 k-points, bands at 29 k-points): 11 s on 4 vCPUs (AMD EPYC).", "Together these used 50 vCPU-minutes."]}}